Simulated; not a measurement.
{"formula": "Ta6Zn7", "space_group": "R-3m", "property": "vacancy", "of": {"defect": "Ta vacancy", "site": ["Ta", "6c", 0, 0, 0.3506], "charge": 0}, "method": {"name": "r²SCAN supercell, relaxed in a fixed cell", "program": "dft", "known_error": "In 25 pure metals the vacancy's energy was 0.3 eV from the measured one on average and up to 1.1 eV off; no alloy or metallic compound was checked, and of magnetic compounds only two oxides, whose O vacancies were 0.3 and 0.9 eV too high."}, "notes": ["It is in a supercell of 52 atoms that repeats every 10.0 Å.", "In the compound the chemical potential of Ta is at most its element's, and wherever it is lower, the vacancy costs less by as much.", "An element's sites are numbered in the order in which the structure lists them.", "The values leave out spin–orbit coupling."], "structure": {"cell": {"a": 5.016, "c": 27.309}, "sites": [["Ta", "6c", 0, 0, 0.1648], ["Ta", "6c", 0, 0, 0.3506], ["Ta", "6c", 0, 0, 0.4544], ["Zn", "3a", 0, 0, 0], ["Zn", "18h", 0.1641, 0.8359, 0.7419]], "relaxed_in": "r²SCAN", "starting_structure": "a calculated one from the Materials Project"}, "values": {"formation_energy_with_its_atom_put_in_its_element_eV": 2.79, "the_same_with_no_atom_moved_eV": 2.89, "element_as": "bcc Ta (space group Im-3m)", "change_of_net_moment_muB": 0.0}, "ground_state": {"method": "r²SCAN", "program": "dft", "energy_above_hull_meV_per_atom": 0, "magnetic_order": "none"}, "notes_on_the_results": {"notes": ["Of the sites that DFT relaxed, the cheapest is Ta2.", "Relaxing moves the nearest atoms: 4 Ta by 0.05 Å inwards on average; 12 Zn by 0.02 Å outwards on average.", "A learned potential (PET-OMat) gave DFT its first guesses, and found no other low minimum by pushing the atoms around this vacancy. Also relaxed: Ta3, 0.17 eV higher (its largest move is Ta's 0.37 Å); Ta1, 1.03 eV higher (its largest move is Ta's 0.06 Å). That comparison is only on the relaxation's coarser k-points."]}, "run_times": {"this_property": ["The learned potential PET-OMat, relaxations of a supercell with a vacancy (51 atoms, 3 defect positions): 25 s on 16 vCPUs (Intel Xeon).", "r²SCAN relaxation in a fixed cell, 5 runs (25 k-points): from 18 s to 28 s (both of those: 51 atoms, 5 steps) on 16 vCPUs (AMD EPYC), summing to 1.9 min.", "r²SCAN single point, 13 runs: from 13 s (13 atoms, 864 k-points) to 84 s (51 atoms, 6×6×6 k-mesh) on 16 vCPUs (AMD EPYC), summing to 7.2 min.", "r²SCAN single point (13 atoms, 100 k-points): 7 s on 4 vCPUs (AMD EPYC).", "Together these used 2.6 vCPU-hours.", "Its runs, timed or not, include those on the perfect crystal, but not any shared ones behind its element's energy."]}}